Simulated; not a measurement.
{"formula": "RuP3O9", "space_group": "P-1", "property": "surface energy and band edges", "of": {"face": "(1 0 0)", "termination": "O, with O at 0.11 Å, P2O (out of P3O3) at 1.57 Å, O (out of PO) at 1.79 Å, O at 2.18 Å, 2 O at 2.42 Å, P at 2.90 Å and 2 O at 3.66 Å beneath it as cut"}, "method": {"name": "r²SCAN on a slab, with HSE06 for the band edges that are marked so", "program": "our DFT code"}, "notes": ["The cut isn't flat, but goes round some atoms.", "The cut breaks 5.5 Ru–O (2.03 Å) bonds per nm², for the two new faces together.", "The slab is bare and stoichiometric. A learned potential (PET-OMat) chose its cut and starting positions, from which r²SCAN relaxed it, with its middle held.", "The remaining notes are on the crystal's structure and ground state.", "r²SCAN can choose the wrong magnetic order, or give one to a crystal that really has none."], "caution": "Some of these results are doubtful; see the notes after them.", "values": {"surface_energy_J_per_m2": null, "ionisation_energy_eV": null, "electron_affinity_eV": null}, "structure": {"cell": {"a": 5.049, "b": 7.046, "c": 10.404, "alpha": 98.75, "beta": 92.12, "gamma": 91.81}, "sites": [["Ru", "1a", 0, 0, 0], ["Ru", "1g", 0, 0.5, 0.5], ["P", "2i", 0.2417, 0.3059, 0.2316], ["P", "2i", 0.473, 0.0498, 0.8214], ["P", "2i", 0.4982, 0.3372, 0.642], ["O", "2i", 0.0915, 0.2943, 0.3519], ["O", "2i", 0.0887, 0.2635, 0.1038], ["O", "2i", 0.1837, 0.077, 0.8447], ["O", "2i", 0.2048, 0.363, 0.6274], ["O", "2i", 0.3343, 0.8767, 0.0693], ["O", "2i", 0.339, 0.6623, 0.4744], ["O", "2i", 0.383, 0.5112, 0.2371], ["O", "2i", 0.4608, 0.859, 0.3052], ["O", "2i", 0.4888, 0.1709, 0.2319]], "relaxed_in": "r²SCAN", "starting_structure": "a calculated one from the Materials Project", "slab": {"atoms": 104, "thickness_A": 20.2, "surface_cell": {"a": 7.05, "b": 10.4, "gamma": 98.8}}}, "ground_state": {"method": "r²SCAN", "program": "our DFT code", "energy_above_hull_meV_per_atom": 0, "magnetic_order": "ferrimagnetic"}, "notes_on_the_results": {"notes": ["The slab, or the cell that it's set against, may not have kept the crystal's state of spins and orbitals. So its figures are unreliable, and none is given as a value.", "The remaining notes are on the crystal's structure and ground state.", "Only estimates put some other structures of this formula higher, so one may still be lower. They rest on stored DFT results in VASP's r²SCAN and VASP's r²SCAN+rVV10, shifted by a fit to the scale of our DFT code's r²SCAN. Only the shift depends on structures that a learned potential relaxed.", "Its opposed Ru moments are equal, as in an antiferromagnet, and it counts as ferrimagnetic only because no symmetry relates their sites.", "Without a U, the gap in r²SCAN of a compound with moments on an open d shell can be several times too narrow.", "The ground state leaves out spin–orbit coupling, which is strong on Ru, and can change or remove the moments, and with them the order and any gap."], "on_the_method": {"known_error": "None applies, since it gives no value."}}, "run_times": {"this_property": ["The learned potential PET-OMat, first guess at the structure, which DFT may not use (26 atoms): 13 s on 4 vCPUs (AMD EPYC).", "The learned potential PET-OMat, screening and relaxations of candidate slabs, 4 runs: from 2.0 min (at most 96 atoms, 1 face) to 11 min (at most 96 atoms, 14 faces) on 16 vCPUs (AMD EPYC), summing to 24 min.", "Our DFT code, r²SCAN relaxation in a fixed cell, 12 runs (spin-polarised, cell with vacuum): from 76 s (52 atoms, 10 k-points, 7 steps) to 9.1 min (78 atoms, 32 k-points, 9 steps) on 16 vCPUs (AMD EPYC), summing to 55 min.", "Our DFT code, r²SCAN single point, 22 runs (spin-polarised): from 21 s (26 atoms, 84 k-points) to 15 min (78 atoms, 66 k-points, cell with vacuum) on 16 vCPUs (AMD EPYC), summing to 83 min.", "Our DFT code, r²SCAN single point with band energies, 5 runs (spin-polarised): from 10 s (26 atoms, 24 k-points, bands at 1 k-point) to 4.8 min (104 atoms, 12 k-points, bands at 17 k-points, cell with vacuum) on 16 vCPUs (AMD EPYC), summing to 12 min.", "Our DFT code, HSE06 single point with band energies (26 atoms, 24 k-points, bands at 5 k-points, spin-polarised): 83 s on 16 vCPUs (AMD EPYC).", "Our DFT code, HSE06 single point, 4 runs (spin-polarised, cell with vacuum): from 3.8 min (52 atoms, 8 k-points) to 12 min (78 atoms, 6 k-points) on 16 vCPUs (AMD EPYC), summing to 29 min.", "Together these used 55 vCPU-hours.", "These runs were for 5 cuts of its faces together."]}}